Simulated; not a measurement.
{"material": "amorphous SiO₂/largely crystalline HfO₂ with an oxide layer of 75% Y and 25% Tl", "family": "dipole layers between amorphous silica and largely crystalline hafnia", "design": {"dopant": "Tl", "codopant": "Y", "share": 75}, "added_cations_1e14_per_cm2": {"Tl": 1.81, "Y": 5.44}, "method": "Learned potentials made this structure. NEP89 quenched the two films, and PET-MAD relaxed them, and then, with every mass set to 25 u, melted the middle of the stack at 5000 K, held it at 3200 K for 4.5 ps, cooled it to 1400 K in 9 ps and then to 100 K, and relaxed it. r²SCAN at 500 eV (PAW, Γ point, dipole correction) then relaxed it for up to 12 steps, towards 0.12 eV/Å. Atoms tagged 0 stayed where the potentials put them, and those tagged 2 moved as one body. The undoped stacks' and crystalline oxides' values were calculated beforehand in the DFT code, with the same PAW files. A threshold shift is the vacuum step of a blank, which is the same stack with a layer of HfO₂, less this stack's.", "check_against_measurements": "This method missed its check: for six elements, differences between mean shifts were 0.32 V off, where 0.25 was allowed and predicting no change gives 0.44. That supports a large change's direction, and not its size. The other quantities are unchecked. No measured shift was compared for Tl. Measured with Y alone, in other stacks: −0.14 V for 0.1 nm of its oxide, and −0.22 V for 0.7 nm (Zheng et al., IEEE Transactions on Electron Devices, 2022).", "limits": "There is no silicon channel, gate metal or fixed charge, and the layer was put at the interface by hand. The potentials have no explicit long-range electrostatics. PET-MAD's energies favour large dipoles more than r²SCAN's do, so it probably exaggerates differences between layers. The slab's free faces can set its gap. The melt's height is fixed by an assumed volume for each oxide, which the added thickness mostly repeats.", "note": "This is one small glass. Its step scatters from glass to glass by 0.6 to 1.2 V, depending on the layer, so only the mean of many is a prediction. A state's shares are as the DFT code divides it among the atoms, and another division would give other shares.", "zero_of_the_shifts": "The blank only adds HfO₂ to HfO₂, which should shift nothing, yet its vacuum step lies 0.26 ± 0.05 V from that of the stack with no layer, for an unknown cause. So the zero of these shifts is unsure by about that much, and those from the blank were mostly more negative than the measured ones.", "threshold_shift_of_all_cells_V": {"mean": -0.614, "standard_error": 0.071, "cells": 126, "mean_from_the_stack_with_no_layer": -0.345}, "r2SCAN": {"vacuum_step_hafnia_less_silica_eV": -0.945, "slab_gap_eV": 4.059, "highest_filled_state_shares": {"O": 0.72, "Si": 0.0, "Hf": 0.02, "Tl": 0.23, "Y": 0.02}, "lowest_empty_state_shares": {"O": 0.4, "Si": 0.02, "Hf": 0.06, "Tl": 0.48, "Y": 0.04}, "threshold_shift_V": -0.885, "largest_force_left_eV_per_angstrom": 0.116, "dopants": {"Tl": {"effective_coordination_number": 4.38, "oxygen_bond_angstrom": 2.712, "share_of_its_oxygens_on_Si": 0.64, "share_of_its_oxygens_on_Hf": 0.36}, "Y": {"effective_coordination_number": 5.03, "oxygen_bond_angstrom": 2.241, "share_of_its_oxygens_on_Si": 0.26, "share_of_its_oxygens_on_Hf": 0.65}}, "Si_O_Si_bridges": 45, "oxygens_on_one_Si": 6, "O_O_bonds": 0}, "structure_from_the_learned_potentials": {"cell_angstrom": [10.5, 10.5, 29.0], "elements": "O O Si O O Si O O O O Si Si O Si O O Si Si Si O Si O O O Si Si O O O O Si Si O O O O Si O O O O O Si O Si Si O Si O O O O Si O O O O O O O O Si O Si Si Si O O Si O O O O O Hf O O O O O O Hf Hf Hf Hf O Hf Hf O O O O O O O Hf O Hf O O O O O O Hf O Hf Hf O O Hf O Hf O O O O O Hf Hf Hf O O Hf O O O Hf O O O Hf Hf O O Hf O O O O Hf Hf O O O O O O O O O Tl Y O Y O O Y Y Y Tl Y", "tags": "100111001101111001110010100101000110100000010100001100010110011111110101211221212111122111112222212112211222112221221111111122221112212212112222111111111111111111", "positions_angstrom": [[9.199, 4.885, 11.644], [4.109, 6.675, 7.366], [1.584, 4.051, 7.889], [9.257, 10.211, 12.0], [4.85, 5.71, 11.244], [8.19, 0.787, 12.632], [2.352, 7.379, 5.612], [8.678, 5.124, 7.506], [6.81, 4.083, 10.928], [8.876, 3.332, 9.581], [1.629, 8.667, 6.333], [9.289, 6.421, 12.211], [1.788, 8.855, 12.809], [1.536, 8.772, 9.533], [8.358, 0.818, 14.216], [1.655, 8.47, 7.959], [7.398, 9.168, 8.422], [1.724, 7.37, 12.161], [9.208, 9.196, 10.754], [4.843, 1.911, 12.527], [3.836, 0.393, 6.19], [2.869, 3.189, 7.421], [2.949, 6.502, 12.784], [0.127, 3.354, 7.724], [3.868, 5.193, 12.448], [7.943, 5.652, 6.142], [7.91, 9.407, 5.322], [0.391, 6.549, 12.66], [6.96, 10.434, 7.502], [1.756, 7.493, 10.539], [5.672, 6.67, 7.785], [6.789, 10.482, 5.881], [5.194, 10.15, 5.64], [2.728, 9.808, 9.791], [3.441, 8.761, 14.838], [5.534, 3.272, 6.547], [2.941, 9.709, 13.624], [0.074, 8.82, 5.845], [6.182, 8.06, 8.481], [6.534, 6.389, 6.454], [7.602, 4.289, 5.269], [2.514, 9.981, 5.938], [3.943, 3.288, 6.191], [4.984, 0.45, 10.268], [9.007, 8.393, 6.048], [5.198, 0.515, 11.891], [3.984, 0.674, 7.796], [2.973, 6.073, 6.36], [8.116, 2.613, 7.172], [3.692, 1.853, 5.437], [2.714, 1.808, 10.025], [1.858, 4.234, 9.496], [9.042, 3.619, 8.02], [3.614, 4.779, 5.537], [7.008, 1.477, 5.236], [4.479, 3.581, 9.795], [8.846, 6.849, 5.495], [2.91, 3.973, 11.864], [8.447, 2.272, 11.958], [8.65, 8.45, 7.646], [5.913, 5.393, 8.753], [3.62, 0.59, 9.398], [0.07, 9.352, 9.897], [8.344, 3.615, 11.07], [2.963, 3.376, 10.321], [5.558, 4.71, 10.165], [8.508, 6.434, 13.602], [6.74, 0.145, 12.225], [7.038, 2.917, 6.006], [8.993, 7.627, 11.18], [1.665, 5.462, 7.111], [4.246, 9.855, 12.612], [0.47, 6.17, 23.757], [1.081, 4.672, 18.572], [2.744, 4.292, 19.655], [8.111, 7.912, 21.748], [5.39, 0.916, 21.944], [3.97, 4.531, 18.135], [8.155, 2.66, 23.703], [4.062, 9.65, 20.14], [0.465, 2.67, 23.762], [5.414, 9.693, 18.473], [2.714, 8.068, 19.69], [10.208, 6.139, 17.846], [5.228, 6.216, 18.276], [0.463, 9.673, 23.764], [6.863, 4.411, 23.33], [7.92, 7.914, 19.602], [9.28, 9.674, 20.074], [6.674, 0.668, 17.765], [4.017, 2.637, 20.05], [6.674, 6.176, 19.844], [8.111, 4.409, 21.745], [8.155, 9.656, 23.709], [5.39, 4.416, 21.94], [1.613, 7.922, 23.335], [0.14, 0.918, 21.946], [2.73, 0.956, 19.645], [2.86, 7.927, 21.748], [1.52, 9.728, 19.797], [9.302, 0.924, 18.053], [8.11, 0.908, 21.75], [5.39, 7.919, 21.942], [9.286, 2.629, 20.097], [1.578, 1.131, 16.042], [0.138, 7.921, 21.948], [4.275, 2.667, 22.229], [6.861, 7.912, 23.333], [6.515, 7.984, 18.042], [9.16, 4.201, 18.028], [1.611, 0.921, 23.338], [8.16, 6.156, 23.703], [9.526, 2.665, 22.232], [6.796, 2.667, 19.505], [5.714, 2.664, 23.757], [2.906, 9.672, 23.708], [6.557, 4.712, 17.774], [1.522, 2.632, 19.958], [7.8, 4.436, 19.53], [0.12, 9.69, 18.329], [0.085, 2.774, 18.502], [4.033, 0.674, 18.125], [3.937, 8.098, 18.079], [7.903, 0.93, 19.567], [2.861, 4.419, 21.744], [2.911, 6.171, 23.698], [2.908, 2.674, 23.706], [9.528, 6.165, 22.231], [0.934, 9.67, 16.456], [9.298, 8.102, 18.038], [3.733, 6.227, 20.035], [9.524, 9.668, 22.235], [6.86, 0.911, 23.335], [8.76, 6.117, 16.314], [5.717, 6.165, 23.754], [4.278, 6.168, 22.226], [9.264, 6.19, 19.9], [0.14, 4.416, 21.946], [8.352, 3.764, 14.94], [1.307, 7.526, 18.372], [1.616, 4.418, 23.332], [4.274, 9.668, 22.233], [5.713, 9.664, 23.761], [2.861, 0.925, 21.751], [2.45, 0.657, 14.166], [6.755, 9.715, 19.947], [0.082, 2.434, 16.204], [4.869, 6.37, 16.263], [5.967, 2.829, 15.776], [0.928, 6.078, 16.126], [4.641, 4.729, 13.775], [5.566, 7.814, 13.85], [2.681, 7.395, 16.336], [7.918, 9.601, 9.862], [5.148, 2.618, 17.857], [3.111, 2.345, 16.224], [1.343, 1.08, 18.096], [6.684, 5.0, 15.588], [8.228, 1.922, 15.992], [9.939, 5.126, 14.803], [8.378, 8.476, 15.684], [4.247, 2.635, 14.418]]}, "structure_after_r2SCAN": {"cell_angstrom": [10.5, 10.5, 29.0], "elements": "O O Si O O Si O O O O Si Si O Si O O Si Si Si O Si O O O Si Si O O O O Si Si O O O O Si O O O O O Si O Si Si O Si O O O O Si O O O O O O O O Si O Si Si Si O O Si O O O O O Hf O O O O O O Hf Hf Hf Hf O Hf Hf O O O O O O O Hf O Hf O O O O O O Hf O Hf Hf O O Hf O Hf O O O O O Hf Hf Hf O O Hf O O O Hf O O O Hf Hf O O Hf O O O O Hf Hf O O O O O O O O O Tl Y O Y O O Y Y Y Tl Y", "tags": "100111001101111001110010100101000110100000010100001100010110011111110101211221212111122111112222212112211222112221221111111122221112212212112222111111111111111111", "positions_angstrom": [[9.238, 5.009, 11.545], [4.109, 6.675, 7.366], [1.584, 4.051, 7.889], [9.291, 10.35, 11.944], [4.775, 5.818, 11.148], [8.223, 0.904, 12.603], [2.352, 7.379, 5.612], [8.678, 5.124, 7.506], [6.813, 4.224, 10.982], [8.832, 3.374, 9.576], [1.629, 8.667, 6.333], [9.267, 6.5, 12.216], [1.806, 8.977, 12.823], [1.54, 8.831, 9.523], [8.419, 0.939, 14.182], [1.655, 8.47, 7.959], [7.398, 9.168, 8.422], [1.702, 7.491, 12.181], [9.226, 9.291, 10.738], [4.953, 2.096, 12.393], [3.836, 0.393, 6.19], [2.869, 3.189, 7.421], [2.909, 6.59, 12.769], [0.127, 3.354, 7.724], [3.844, 5.314, 12.391], [7.943, 5.652, 6.142], [7.91, 9.407, 5.322], [0.365, 6.677, 12.716], [6.96, 10.434, 7.502], [1.716, 7.571, 10.56], [5.672, 6.67, 7.785], [6.789, 10.482, 5.881], [5.194, 10.15, 5.64], [2.762, 9.833, 9.775], [3.64, 9.064, 14.696], [5.534, 3.272, 6.547], [2.995, 9.928, 13.494], [0.074, 8.82, 5.845], [6.182, 8.06, 8.481], [6.534, 6.389, 6.454], [7.602, 4.289, 5.269], [2.514, 9.981, 5.938], [3.943, 3.288, 6.191], [5.067, 0.559, 10.164], [9.007, 8.393, 6.048], [5.259, 0.676, 11.782], [3.984, 0.674, 7.796], [2.973, 6.073, 6.36], [8.116, 2.613, 7.172], [3.692, 1.853, 5.437], [2.733, 1.828, 10.053], [1.864, 4.239, 9.488], [9.042, 3.619, 8.02], [3.614, 4.779, 5.537], [7.008, 1.477, 5.236], [4.49, 3.606, 9.811], [8.846, 6.849, 5.495], [2.906, 4.055, 11.855], [8.452, 2.399, 11.957], [8.65, 8.45, 7.646], [5.913, 5.393, 8.753], [3.644, 0.627, 9.393], [0.078, 9.441, 9.862], [8.344, 3.73, 11.061], [2.973, 3.403, 10.336], [5.542, 4.761, 10.174], [8.453, 6.439, 13.58], [6.774, 0.26, 12.199], [7.038, 2.917, 6.006], [9.014, 7.742, 11.219], [1.665, 5.462, 7.111], [4.203, 10.076, 12.403], [0.689, 6.556, 23.614], [1.298, 5.075, 18.471], [2.998, 4.703, 19.488], [8.329, 8.297, 21.605], [5.608, 1.302, 21.8], [4.18, 4.94, 17.917], [8.373, 3.045, 23.56], [4.298, 10.008, 19.986], [0.683, 3.056, 23.619], [5.617, 10.076, 18.338], [2.963, 8.432, 19.556], [10.382, 6.505, 17.772], [5.504, 6.569, 17.984], [0.682, 10.058, 23.62], [7.081, 4.796, 23.187], [8.101, 8.292, 19.477], [9.511, 10.056, 19.941], [6.888, 1.051, 17.65], [4.251, 3.041, 19.887], [6.888, 6.557, 19.641], [8.329, 4.794, 21.602], [8.373, 10.042, 23.565], [5.608, 4.801, 21.797], [1.831, 8.307, 23.191], [0.358, 1.304, 21.803], [2.949, 1.341, 19.497], [3.079, 8.313, 21.604], [1.767, 10.115, 19.697], [9.51, 1.277, 17.904], [8.329, 1.293, 21.607], [5.608, 8.304, 21.799], [9.527, 2.973, 19.953], [1.772, 1.48, 15.915], [0.356, 8.306, 21.804], [4.493, 3.052, 22.086], [7.079, 8.297, 23.19], [6.72, 8.401, 17.914], [9.392, 4.578, 17.936], [1.829, 1.306, 23.194], [8.378, 6.541, 23.56], [9.744, 3.051, 22.088], [7.019, 3.026, 19.418], [5.932, 3.05, 23.614], [3.124, 10.058, 23.564], [6.793, 4.983, 17.65], [1.775, 3.02, 19.776], [8.007, 4.805, 19.402], [0.323, 10.045, 18.285], [0.32, 3.158, 18.366], [4.243, 1.059, 17.98], [4.102, 8.456, 17.864], [8.124, 1.307, 19.437], [3.08, 4.804, 21.601], [3.129, 6.556, 23.555], [3.127, 3.059, 23.563], [9.746, 6.55, 22.088], [1.221, 9.934, 16.378], [9.458, 8.479, 17.904], [3.947, 6.606, 19.892], [9.742, 10.053, 22.091], [7.078, 1.296, 23.191], [8.979, 6.392, 16.21], [5.936, 6.55, 23.611], [4.496, 6.553, 22.082], [9.465, 6.572, 19.79], [0.358, 4.801, 21.803], [8.682, 3.936, 14.856], [1.422, 7.952, 18.357], [1.834, 4.804, 23.189], [4.492, 10.054, 22.09], [5.931, 10.049, 23.618], [3.079, 1.31, 21.608], [2.466, 0.86, 14.033], [6.97, 10.1, 19.818], [0.343, 2.848, 16.093], [5.561, 6.768, 16.024], [6.232, 3.094, 15.649], [1.102, 6.485, 16.073], [4.706, 4.912, 13.676], [5.643, 7.92, 13.609], [2.505, 8.111, 16.269], [7.918, 9.635, 9.85], [5.417, 3.012, 17.766], [3.299, 2.646, 16.038], [1.532, 1.404, 17.965], [7.049, 5.261, 15.38], [8.396, 2.138, 15.906], [10.24, 5.318, 14.798], [8.24, 8.67, 15.668], [4.538, 2.848, 14.32]]}, "run_times": ["melt and quench of 2 cells with the learned potential PET-MAD, 64 runs (162 atoms): 1,993 to 5,493 s each on 4 vCPUs (AMD EPYC, Intel Xeon).", "r²SCAN relaxation, 126 runs (162 atoms): 98 to 1,571 s each on 16 vCPUs (AMD EPYC, Intel Xeon).", "HSE06 single point, 3 runs (162 atoms): 834 to 1,563 s each on 16 vCPUs (Intel Xeon)."]}